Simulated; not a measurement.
{"formula": "PtAu3Bi6", "space_group": "P2_1/c", "property": "Bader charges", "method": {"name": "r²SCAN+rVV10, with Bader's analysis of the density", "program": "our DFT code", "known_error": "In our tests on over 100 crystals, our DFT code's and VASP's mean charges of an element differed by 0.01 e in the median, and by about 0.3 e at most, in perchlorates, where our DFT code's match a calculation with all the electrons."}, "notes": ["Sites are numbered by element in the order of the structure's list, and are given only where an element's atoms differ by 0.05 e or more.", "A Bader charge is not an oxidation state: in a salt it's usually smaller, and in an alloy it also counts how the atoms share the space.", "Our own script averages the atoms' charges, and gives any maximum of the density on a bond between two like atoms of a non-metal or metalloid to those atoms.", "Electrons between the atoms, as in an electride, count as an atom's unless the density has a maximum there.", "The values leave out spin–orbit coupling."], "values": {"mean_charges_e": {"Pt": -0.91, "Au": -0.56, "Bi": 0.43}, "charges_of_unlike_sites_e": {"Bi1": 0.36, "Bi2": 0.42, "Bi3": 0.52}, "mean_basin_volumes_Å3": {"Pt": 24.2, "Au": 24.0, "Bi": 27.3}}, "structure": {"cell": {"a": 7.503, "b": 6.913, "c": 12.054, "beta": 123.69}, "sites": [["Pt", "2a", 0, 0, 0], ["Au", "2d", 0.5, 0, 0.5], ["Au", "4e", 0.3485, 0.1875, 0.8014], ["Bi", "4e", 0.0568, 0.5172, 0.7479], ["Bi", "4e", 0.2236, 0.6479, 0.0878], ["Bi", "4e", 0.3966, 0.1522, 0.0867]], "relaxed_in": "r²SCAN+rVV10", "starting_structure": "a calculated one from the Alexandria database"}, "ground_state": {"method": "r²SCAN+rVV10", "program": "our DFT code", "energy_above_hull_meV_per_atom": 59, "magnetic_order": "none"}, "run_times": {"this_property": ["Our DFT code, r²SCAN+rVV10 single point with Bader charges (20 atoms, 200 k-points): 58 s on 16 vCPUs (Intel Xeon)."]}}